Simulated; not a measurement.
{"formula": "ScTi3Sn2N2", "space_group": "P3m1", "property": "plasma frequency and Fermi velocity", "method": {"name": "r²SCAN", "program": "The DFT code and BoltzTraP2 26.3.1", "known_error": "In our tests on 28 metals, its plasma frequencies missed the measured ones by 13% in the median and were mostly too high, most of all in the magnets Fe and FeSn, at 1.7 and 2.6 times the measured."}, "notes": ["BoltzTraP2 interpolated the bands from 181 irreducible k-points. The sums over the Fermi surface are at 300 K, without spin–orbit coupling. The plasma frequency is Drude's, unscreened. All electrons are taken to have one mean free path λ, which isn't calculated. Correlations that make electrons heavier are left out."], "structure": {"cell": {"a": 3.182, "c": 13.685}, "sites": [["Sc", "1a", 0, 0, 0], ["Ti", "1a", 0, 0, 0.3475], ["Ti", "1b", "1/3", "2/3", 0.4988], ["Ti", "1b", "1/3", "2/3", 0.8329], ["Sn", "1a", 0, 0, 0.6669], ["Sn", "1b", "1/3", "2/3", 0.1792], ["N", "1c", "2/3", "1/3", 0.4228], ["N", "1c", "2/3", "1/3", 0.9123]], "relaxed_in": "r²SCAN", "starting_structure": "a calculated one from the Open Quantum Materials Database"}, "values": {"plasma_frequency_eV": 4.2, "rms_fermi_velocity_1e5_m_per_s": 4.28, "resistivity_times_mean_free_path_1e-16_ohm_m2": 13.3, "lowest_plasma_frequency_eV": 1.93, "highest_plasma_frequency_eV": 4.96, "resistivity_times_mean_free_path_along_best_axis_1e-16_ohm_m2": 9.6, "resistivity_times_mean_free_path_along_worst_axis_1e-16_ohm_m2": 55.9}, "ground_state": {"method": "r²SCAN", "program": "dft", "energy_above_hull_meV_per_atom": 36, "magnetic_order": "none"}, "notes_on_the_results": {"notes": ["The plasma frequency is 4.96 eV in the ab plane and 1.93 along c, with a root mean square of 4.20. On their own k-mesh, these sums have 0.55 states per eV and atom at the Fermi level.", "The resistivity times λ is 9.60 × 10⁻¹⁶ Ω m² in the ab plane and 55.9 along c, with a harmonic mean of 13.3."]}, "run_times": {"this_property": ["r²SCAN single point with band energies, 2 runs (8 atoms, 432 k-points): 22 s (bands at 100 k-points) and 30 s (bands at 181 k-points) on 4 vCPUs (AMD EPYC).", "r²SCAN single point with band energies (8 atoms, 432 k-points, bands at 320 k-points): 17 s on 16 vCPUs (AMD EPYC).", "BoltzTraP2, band interpolation and Boltzmann transport, 2 runs (8 atoms, 8 bands): 5 s (181 irreducible k-points) and 7 s (100 irreducible k-points) on 4 vCPUs (AMD EPYC).", "Together these used 8.8 vCPU-minutes."]}}